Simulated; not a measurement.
{"material": "ZrO2 with K on 6.25% of the cation sites and compensating vacancies on 4.69% of the O sites, stress-free", "wanted": "its permittivity, stiffness and piezoelectric constants", "series": ["Fluorite oxides with 2 K on cation sites and 3 anion vacancies, in a cell of 32 formula units, stress-free: the host changes", "ZrO2 with 2 X on cation sites and 3 anion vacancies, in a cell of 32 formula units, stress-free: the element X changes"], "method": "Plane-wave PAW DFT in our DFT code, at 0 K, in a neutral periodic cell of 32 formula units, Zr30K2O61, with a smooth cutoff centred at 570 eV (510 in HSE06). Structures were searched with the learned potential PET-MAD, and relaxed on the forces of r²SCAN+rVV10. The cations are in one fixed quasi-random arrangement. Vacancies and guest anions are on the lowest sites that a search of each stress-free phase found. The search for the tetragonal phase leans against forms in which Hf and Zr lose their eighth bond, so such a form can lie lower. The cell's edges are relaxed and its angles held, but for the monoclinic one. Values in r²SCAN, PBEsol, LDA and HSE06 are each relaxed again in that functional, on its own lattice. Gaps are between the last filled and the first empty level on four k-points that include Γ, after a search for lower electronic states. Optical permittivities and Born charges are by perturbation theory, on k-points that our DFT code refines. The ions' harmonic response, the stiffness and the Berry phases are by finite differences on the k-point (¼, ¼, ¼), and in HSE06 on those four points.", "definitions": "Permittivities are relative and at fixed strain, stiffnesses are at fixed field, and piezoelectric constants are the proper ones. All are those of one domain, with no part from moving walls, hopping defects or a change of phase. Axes 1, 2 and 3 are x, y and z, which lie along or near each cell's a, b and c. In the polar phase a is the long axis, and c points along the polarisation as counted from the fluorite structure. The tetragonal phase has a cell like the fluorite's, and its fourfold axis is that of its largest shift, which is usually a. d33f is along c, with the plane across it clamped. A mean is a third of the trace. The effective polar frequency is that at which one vibration with all the Born charges' strength would give the ions' part of the permittivity. The shifts are means along axis 3, for a field or a strain along it, and linearity is tested only there. Coordinations are Hoppe's effective ones.", "known_errors": ["Mean errors of r²SCAN+rVV10 against measurements at room temperature, with marks that were set beforehand: monoclinic and polar fluorites' static permittivity, 17% on 4 values (mark 25%); bulk yttria-stabilised zirconia's static permittivity, 21% on 4 values (mark 20%) and 44% on 1 change with doping, which misses; doped tetragonal and cubic films' static permittivity, 41% on 6 values (mark 25%), which misses; yttria-stabilised zirconia's optical permittivity, 9% on 1 value (mark 10%).", "For HfO2 and its alloys alone, the sizes were off by these amounts: static permittivity −31 to +145% (8 values).", "For ZrO2 and its alloys alone, the sizes were off by these amounts: static permittivity −11 to +27% (6 values); optical permittivity +9% (1 value).", "Laboratories differ by up to about half on these permittivities. Stiffnesses, piezoelectric constants, strained films and uncompensated vacancies weren't checked against measurements.", "Against denser k-meshes, in one or two doped cells, the semilocal permittivities, stiffnesses and e33 moved by 0.2% at most, and the shears' e by under 2%, but the one k-point splits tetragonal HfO2's two equal principal values by up to 6%.", "In 16 polar cells VASP, along our DFT code's patterns of shifts, differed on average by 2.9% in the ions' part of ε33, 3.7% in e33 and 0.6% in C33.", "In 3 doped hafnias, the standard deviation between two or three quasi-random arrangements was 0 to 2% in the monoclinic phase's mean static permittivity, 1 to 5% in the polar one's, 18 to 39% in the tetragonal one's and 7 to 43% in e33.", "In 5 doped zirconias, the standard deviation between two or three quasi-random arrangements was 0 to 1% in the monoclinic phase's mean static permittivity, 1 to 10% in the polar one's, 2 to 7% in the tetragonal one's and 3 to 32% in e33."], "doubts": ["Some of these results are doubtful; see the notes after them."], "phases": {"polar orthorhombic (Pca2₁)": {"mean_static_permittivity": {"r²SCAN+rVV10": 24.3, "r²SCAN": 25.2, "PBEsol": 25.6, "LDA": 23.9, "HSE06": 24.6}, "static_permittivity_11_22_33": {"r²SCAN+rVV10": [21.5, 24.8, 26.5], "r²SCAN": [22.3, 25.9, 27.3], "PBEsol": [22.8, 26.6, 27.3], "LDA": [21.2, 24.6, 25.8], "HSE06": [21.7, 25.2, 26.8]}, "mean_optical_permittivity": {"r²SCAN+rVV10": 4.88, "r²SCAN": 4.85, "PBEsol": 5.31, "LDA": 5.3, "HSE06": 4.51}, "e33_C_per_m2": {"r²SCAN+rVV10": -1.28, "r²SCAN": -1.05, "PBEsol": -1.2, "LDA": -1.54, "HSE06": -0.99}, "e31_C_per_m2": {"r²SCAN+rVV10": -1.25, "r²SCAN": -1.43, "PBEsol": -1.18, "LDA": -0.91, "HSE06": -1.53}, "e32_C_per_m2": {"r²SCAN+rVV10": -1.88, "r²SCAN": -1.84, "PBEsol": -1.78, "LDA": -1.83, "HSE06": -1.83}, "e15_C_per_m2": {"r²SCAN+rVV10": -0.2, "r²SCAN": -0.25, "PBEsol": -0.2, "LDA": -0.11, "HSE06": -0.29}, "e24_C_per_m2": {"r²SCAN+rVV10": 0.5, "r²SCAN": 0.51, "PBEsol": 0.53, "LDA": 0.52, "HSE06": 0.44}, "d33_pm_per_V": {"r²SCAN+rVV10": -2.1, "r²SCAN": -1.0, "PBEsol": -1.9, "LDA": -3.5, "HSE06": -0.7}, "d31_pm_per_V": {"r²SCAN+rVV10": -1.2, "r²SCAN": -2.4, "PBEsol": -1.2, "LDA": 0.6, "HSE06": -3.0}, "d32_pm_per_V": {"r²SCAN+rVV10": -5.0, "r²SCAN": -4.7, "PBEsol": -4.8, "LDA": -5.0, "HSE06": -4.4}, "d15_pm_per_V": {"r²SCAN+rVV10": -2.7, "r²SCAN": -3.6, "PBEsol": -2.8, "LDA": -1.5, "HSE06": -4.2}, "d24_pm_per_V": {"r²SCAN+rVV10": 6.4, "r²SCAN": 6.7, "PBEsol": 7.3, "LDA": 6.7, "HSE06": 5.5}, "d33f_pm_per_V": {"r²SCAN+rVV10": -4.12, "r²SCAN": -3.36, "PBEsol": -3.98, "LDA": -4.99, "HSE06": -3.04}, "C11_C22_C33_GPa": {"r²SCAN+rVV10": [336, 310, 317], "r²SCAN": [320, 311, 321], "PBEsol": [324, 301, 308], "LDA": [354, 312, 315], "HSE06": [317, 324, 334]}, "C23_C13_C12_GPa": {"r²SCAN+rVV10": [108, 105, 130], "r²SCAN": [109, 99, 122], "PBEsol": [106, 105, 127], "LDA": [110, 118, 143], "HSE06": [112, 97, 119]}, "C44_C55_C66_GPa": {"r²SCAN+rVV10": [76, 75, 98], "r²SCAN": [75, 70, 94], "PBEsol": [71, 71, 93], "LDA": [75, 79, 101], "HSE06": [78, 69, 93]}, "Hill_bulk_and_shear_moduli_GPa": {"r²SCAN+rVV10": [183, 90], "r²SCAN": [179, 88], "PBEsol": [178, 85], "LDA": [190, 91], "HSE06": [181, 90]}, "gap_eV": {"r²SCAN+rVV10": 3.91, "r²SCAN": 3.97, "PBEsol": 3.51, "LDA": 3.46, "HSE06": 5.13}, "lattice_constants_A": {"r²SCAN+rVV10": [5.288, 5.047, 5.14], "r²SCAN": [5.302, 5.061, 5.156], "PBEsol": [5.274, 5.037, 5.129], "LDA": [5.23, 5.0, 5.085], "HSE06": [5.285, 5.05, 5.142]}, "what_explains_them_in_r²SCAN+rVV10": {"volume_per_cation_site_A3": 34.29, "density_g_per_cm3": 5.736, "by_element": {"K": {"coordination": 6.2, "bond_A": 2.607, "bader_charge_e": 0.82, "mean_born_charge_e": 1.24, "shift_against_O_pm_per_MV_per_cm": 0.51, "shift_against_O_pm_per_percent_of_strain": -2.04}, "Zr": {"coordination": 6.4, "bond_A": 2.135, "bader_charge_e": 2.67, "mean_born_charge_e": 5.29, "shift_against_O_pm_per_MV_per_cm": 0.97, "shift_against_O_pm_per_percent_of_strain": -1.04}, "O": {"coordination": 3.2, "bond_A": 2.136, "bader_charge_e": -1.34, "mean_born_charge_e": -2.64}}, "largest_shear_stress_that_the_held_shape_leaves_GPa": 1.0, "anions'_mean_polar_shift_A": 0.303, "vacancies'_and_guest_anions'_sites": [{"what": "anion vacancy", "bonded_sites": ["K", "Zr", "Zr"], "nearest_dopant_A": 2.1, "nearest_vacancy_A": 2.7}, {"what": "anion vacancy", "bonded_sites": ["K", "Zr", "Zr"], "nearest_dopant_A": 2.0, "nearest_vacancy_A": 2.7}, {"what": "anion vacancy", "bonded_sites": ["K", "Zr", "Zr"], "nearest_dopant_A": 2.0, "nearest_vacancy_A": 5.3}], "effective_polar_frequency_per_cm": 300, "ions'_part_of_the_permittivity_33": {"linear": 21.7, "between fields of ±1 MV/cm": 21.7}, "with_the_ions_clamped": {"e33_C_per_m2": 0.52, "C33_GPa": 383}, "ions'_part_of_e33_C_per_m2": {"linear": -1.8, "between strains of ±0.5%": -1.8}}}, "tetragonal (P4₂/nmc)": {"not_found": "It distorted past our own limits for counting it as that phase. It ended 0.42 Å rms from the pure cubic phase, with 11 atoms over 0.7 Å from its sites, and 25% of the way to the antipolar phase."}, "monoclinic (P2₁/c)": {"mean_static_permittivity": {"r²SCAN+rVV10": 19.3, "r²SCAN": 19.8, "PBEsol": 20.2, "LDA": 18.9, "HSE06": 19.2}, "static_permittivity's_principal_values": {"r²SCAN+rVV10": [16.0, 20.7, 21.1], "r²SCAN": [16.5, 21.2, 21.6], "PBEsol": [16.8, 21.6, 22.2], "LDA": [15.7, 20.1, 20.9], "HSE06": [16.4, 20.4, 20.8]}, "mean_optical_permittivity": {"r²SCAN+rVV10": 4.72, "r²SCAN": 4.69, "PBEsol": 5.11, "LDA": 5.12, "HSE06": 4.36}, "Hill_bulk_and_shear_moduli_GPa": {"r²SCAN+rVV10": [156, 81]}, "gap_eV": {"r²SCAN+rVV10": 3.82, "r²SCAN": 3.86, "PBEsol": 3.4, "LDA": 3.36, "HSE06": 5.0}, "lattice_constants_A": {"r²SCAN+rVV10": [5.326, 5.116, 5.25], "r²SCAN": [5.355, 5.141, 5.251], "PBEsol": [5.325, 5.117, 5.234], "LDA": [5.271, 5.072, 5.2], "HSE06": [5.347, 5.14, 5.228]}, "what_explains_them_in_r²SCAN+rVV10": {"angles_deg": [90.0, 90.0, 98.7], "volume_per_cation_site_A3": 35.35, "density_g_per_cm3": 5.564, "by_element": {"K": {"coordination": 5.0, "bond_A": 2.543, "bader_charge_e": 0.82, "mean_born_charge_e": 1.25, "shift_against_O_pm_per_MV_per_cm": 0.75}, "Zr": {"coordination": 6.4, "bond_A": 2.132, "bader_charge_e": 2.67, "mean_born_charge_e": 5.22, "shift_against_O_pm_per_MV_per_cm": 0.6}, "O": {"coordination": 3.3, "bond_A": 2.135, "bader_charge_e": -1.34, "mean_born_charge_e": -2.61}}, "largest_shear_stress_that_the_held_shape_leaves_GPa": 0.3, "vacancies'_and_guest_anions'_sites": [{"what": "anion vacancy", "bonded_sites": ["K", "Zr", "Zr"], "nearest_dopant_A": 2.1, "nearest_vacancy_A": 2.9}, {"what": "anion vacancy", "bonded_sites": ["K", "Zr", "Zr"], "nearest_dopant_A": 2.0, "nearest_vacancy_A": 2.9}, {"what": "anion vacancy", "bonded_sites": ["K", "Zr", "Zr"], "nearest_dopant_A": 2.1, "nearest_vacancy_A": 6.4}], "effective_polar_frequency_per_cm": 341, "ions'_part_of_the_permittivity_33": {"linear": 15.8, "between fields of ±1 MV/cm": 15.8}}}}, "changes": {"from": "ZrO2, stress-free", "the polar phase's mean static permittivity": {"r²SCAN+rVV10": -0.7, "r²SCAN": -0.6, "PBEsol": -0.8, "LDA": -0.6, "HSE06": -0.2, "methods_agree_on_the_sign": "too close to tell"}, "the polar phase's e33, in C/m²": {"r²SCAN+rVV10": 0.38, "r²SCAN": 0.43, "PBEsol": 0.36, "LDA": 0.24, "HSE06": 0.42, "methods_agree_on_the_sign": "yes"}, "the polar phase's d33 with its plane clamped, in pm/V": {"r²SCAN+rVV10": 0.31, "r²SCAN": 0.54, "PBEsol": 0.31, "LDA": -0.23, "HSE06": 0.52, "methods_agree_on_the_sign": "no"}, "the monoclinic phase's mean static permittivity": {"r²SCAN+rVV10": -0.5, "r²SCAN": -0.3, "PBEsol": -0.4, "LDA": -0.6, "HSE06": 0.0, "methods_agree_on_the_sign": "too close to tell"}}, "r²SCAN+rVV10_structure_of_the_polar_phase": {"cell_A": [[10.576, 0.0, 0.0], [0.0, 10.094, 0.0], [0.0, 0.0, 10.28]], "fractional_positions": {"K": "0.0129 0.0362 0.0134; 0.7561 0.5265 0.7613", "Zr": "0.9777 0.9914 0.4951; 0.0247 0.7790 0.7445; 0.0142 0.7536 0.2434; 0.9888 0.4628 0.0186; 0.9800 0.4911 0.5014; 0.0074 0.2554 0.7437; 0.0114 0.2613 0.2771; 0.7672 0.9807 0.7437; 0.7626 0.9925 0.2439; 0.7458 0.7573 0.0144; 0.7332 0.7600 0.4892; 0.7640 0.4860 0.2523; 0.7313 0.2527 0.9962; 0.7295 0.2605 0.5068; 0.4868 0.9824 0.9955; 0.4822 0.9915 0.4947; 0.4998 0.7627 0.7365; 0.5132 0.7551 0.2448; 0.4887 0.4871 0.0014; 0.4861 0.4850 0.5047; 0.5173 0.2570 0.7477; 0.5168 0.2536 0.2504; 0.2629 0.9924 0.7538; 0.2627 0.9844 0.2500; 0.2302 0.7524 0.9975; 0.2288 0.7554 0.4953; 0.2623 0.4908 0.7467; 0.2695 0.4882 0.2504; 0.2513 0.2599 0.9879; 0.2349 0.2558 0.5002", "O": "0.8546 0.7929 0.8493; 0.8813 0.8506 0.6135; 0.8652 0.8540 0.3685; 0.8763 0.8398 0.1264; 0.8200 0.5923 0.5279; 0.9391 0.5743 0.2974; 0.8177 0.5705 0.0452; 0.8852 0.3325 0.8891; 0.8851 0.3540 0.6227; 0.8646 0.3515 0.3813; 0.8846 0.3382 0.1380; 0.9342 0.0705 0.7746; 0.8055 0.0822 0.5550; 0.9345 0.0842 0.3078; 0.7950 0.0881 0.0726; 0.6180 0.8637 0.8722; 0.6278 0.8911 0.6220; 0.6100 0.8890 0.3707; 0.6298 0.8919 0.1232; 0.5724 0.6535 0.5764; 0.6843 0.6605 0.3040; 0.5736 0.6531 0.0647; 0.6048 0.3755 0.8839; 0.6205 0.3852 0.6217; 0.6175 0.3948 0.3749; 0.6356 0.3870 0.1277; 0.6794 0.1439 0.8192; 0.5620 0.1532 0.5702; 0.6787 0.1571 0.3225; 0.5511 0.1533 0.0710; 0.3653 0.8507 0.8704; 0.3764 0.8581 0.6203; 0.3629 0.8489 0.3718; 0.3875 0.8545 0.1194; 0.4454 0.5907 0.8201; 0.3210 0.5947 0.5759; 0.4322 0.5856 0.3188; 0.3168 0.5842 0.0709; 0.3662 0.3600 0.8689; 0.3783 0.3531 0.6244; 0.3672 0.3518 0.3738; 0.3851 0.3527 0.1229; 0.4262 0.0902 0.8251; 0.3126 0.0893 0.5713; 0.4288 0.0866 0.3189; 0.2934 0.0833 0.0659; 0.1286 0.8884 0.8687; 0.1295 0.8999 0.6204; 0.1122 0.8888 0.3750; 0.1454 0.8676 0.1343; 0.1660 0.6494 0.8205; 0.0670 0.6555 0.5804; 0.1817 0.6505 0.3266; 0.0697 0.6388 0.0695; 0.1191 0.3964 0.8791; 0.1339 0.3897 0.6291; 0.1206 0.3969 0.3791; 0.1293 0.3495 0.1259; 0.1746 0.1583 0.8248; 0.0602 0.1662 0.5483; 0.1800 0.1541 0.3154"}}, "notes_on_the_results": {"doubts": ["Of two searches for the stress-free polar phase, before any neutral vacancy was added, the less distorted cell was kept, which lay 10% of the way to another phase or variant. The other, at 29%, was 10 meV per formula unit lower in r²SCAN+rVV10."]}, "run_times": ["one phase's search with PET-MAD, and its r²SCAN+rVV10 relaxations in our DFT code, 6 runs (93 atoms): 857 to 8,966 s each on 8 vCPUs (AMD EPYC, Intel Xeon).", "r²SCAN+rVV10 relaxations and responses to fields and strains, for 3 phases, in our DFT code (93 atoms): 4,628 s on 16 vCPUs (Intel Xeon).", "the phases relaxed again in r²SCAN, in our DFT code, with steps from PET-MAD (93 atoms): 207 s on 8 vCPUs (Intel Xeon).", "r²SCAN relaxations and responses to fields and strains, for 2 phases, in our DFT code (93 atoms): 873 s on 16 vCPUs (AMD EPYC).", "the phases relaxed again in PBEsol, in our DFT code, with steps from PET-MAD (93 atoms): 162 s on 8 vCPUs (AMD EPYC).", "PBEsol relaxations and responses to fields and strains, for 3 phases, in our DFT code (93 atoms): 1,244 s on 16 vCPUs (Intel Xeon 6975P-C).", "the phases relaxed again in LDA, in our DFT code, with steps from PET-MAD (93 atoms): 144 s on 8 vCPUs (AMD EPYC).", "LDA relaxations and responses to fields and strains, for 3 phases, in our DFT code (93 atoms): 1,598 s on 16 vCPUs (Intel Xeon).", "HSE06 relaxations and responses to fields and strains, for 3 phases, in our DFT code (93 atoms): 321 s on one H100."]}